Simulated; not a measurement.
{"formula": "CuTaF6", "space_group": "R-3", "property": "orbital make-up of the electronic states", "method": {"name": "r²SCAN, with Löwdin's projections of the states", "program": "our DFT code", "known_error": "In our tests on 61 crystals, our DFT code and VASP agreed within 0.05 eV on a centre and 1 point on a share nine times in ten, but another choice of orbitals often changes a share by 10 to 60% of itself, and typically moves a centre by 0.1 eV, or by 0.3 for an early metal's d and 0.7 for a metal's p."}, "notes": ["Our DFT code projects the states on free atoms' orbitals, made orthogonal by Löwdin's method, and our own script averages over energy, so counts and shares are approximate.", "A shell's centre is the mean energy of the middle 80% of its filled states, over all its element's atoms, and its marks are the means around their 10% and 90% points. Its count includes its share of the bonds, so a formally empty shell has one too.", "What a shell has below the lowest energy that is counted, as in the 2s bands of N, O and F, is left out, so its count can be short.", "Energies are from the valence-band top, and states are counted down to −12 eV. A shell may have gaps between its marks, so its centre is a mean and needn't be a level. Weight in a distant band can pull a mark far out, and the centre too.", "The shares of the highest filled and the lowest empty state are means over any states that are degenerate with them. Those within 0.3 eV can differ, since a flatter band nearby can outweigh that state.", "The rest of the states lies in shells that aren't named, such as most elements' outer s, or in no orbital, as between the atoms. Most metals' empty p shells aren't projected on, so their neighbours' counts and shares take in part of that weight.", "These states are calculated without spin–orbit coupling, which would split Ta 5d.", "The remaining notes are on the crystal's structure and ground state.", "r²SCAN puts Cu's and Ag's filled d levels too high, so such a compound's gap is typically 1 to 2 eV too narrow, and can close."], "values": {"filled_shells": {"Cu 3d": {"electrons_per_atom": 9.8, "centre_eV": -0.44, "lower_mark_eV": -1.0, "upper_mark_eV": -0.1}, "Ta 5d": {"electrons_per_atom": 2.1, "centre_eV": -8.37, "lower_mark_eV": -9.2, "upper_mark_eV": -4.9}, "F 2p": {"electrons_per_atom": 5.5, "centre_eV": -7.06, "lower_mark_eV": -8.8, "upper_mark_eV": -6.0}}, "shares_within_0.3_eV_of_the_valence_band_top_percent": {"Cu 3d": 91, "F 2p": 4, "Ta 5d": 3, "the rest": 2}, "shares_within_0.3_eV_of_the_conduction_band_bottom_percent": {"Ta 5d": 72, "F 2p": 21, "Cu 3d": 2, "the rest": 6}, "shares_of_the_highest_filled_state_percent": {"Cu 3d": 92, "F 2p": 6, "the rest": 1}, "shares_of_the_lowest_empty_state_percent": {"Ta 5d": 73, "F 2p": 16, "Cu 3d": 1, "the rest": 10}}, "structure": {"cell": {"a": 5.181, "c": 14.445}, "sites": [["Cu", "3a", 0, 0, 0], ["Ta", "3b", 0, 0, 0.5], ["F", "18f", 0.0219, 0.3772, 0.2438]], "relaxed_in": "r²SCAN", "starting_structure": "a calculated one from the Alexandria database"}, "ground_state": {"method": "r²SCAN", "program": "our DFT code", "energy_above_hull_meV_per_atom": 55, "magnetic_order": "none"}, "run_times": {"this_property": ["Our DFT code, r²SCAN single point with density of states (8 atoms, 6×6×6 k-mesh, 13×13×13 k-mesh for the density of states): 9 s on 16 vCPUs (AMD EPYC)."]}}